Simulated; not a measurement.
{"formula": "Sr2Nb2O7", "space_group": "C2/m", "property": "spin–orbit splittings at the band edges", "method": {"name": "r²SCAN with spin–orbit coupling", "program": "dft", "known_error": "In our tests on 11 semiconductors with no atom heavier than tellurium, r²SCAN's split-off energies were typically 5% under the measured ones (in Carrier and Wei, arXiv:cond-mat/0403409), while its gaps are usually too narrow, and its spin splittings have had only one test against measurement (Sakano et al., arXiv:1205.3005)."}, "notes": ["The bands, and so the gap, were made self-consistent with spin–orbit coupling, with no atom moved.", "The crystal has an inversion, which with time reversal keeps every level twofold, so no band's spins are split.", "Coordinates of k are in the reciprocal axes of the conventional cell.", "The remaining notes are on the crystal's structure and ground state.", "In a wide-gap oxide of Ti, V, Nb, Ta, Mo or W, the gap in r²SCAN is typically 0 to 15% below the measured edge of absorption, by our tests."], "structure": {"cell": {"a": 6.992, "b": 10.256, "c": 5.599, "beta": 102.14}, "sites": [["Sr", "4g", 0, 0.3119, 0], ["Nb", "4i", 0.2475, 0, 0.3981], ["O", "2c", 0, 0, 0.5], ["O", "4i", 0.4282, 0, 0.7006], ["O", "8j", 0.2292, 0.1498, 0.2164]], "relaxed_in": "r²SCAN", "starting_structure": "a calculated one from the Alexandria database"}, "values": {"r²SCAN_gap_without_the_coupling_eV": 4.54, "r²SCAN_gap_with_the_coupling_eV": 4.53, "valence_top_at": "zone-boundary point k = (0, 1, 0)", "conduction_bottom_at": "near k = (0.47, 0.08, 0.42)", "valence_spin_splitting_meV": 0, "valence_spin_splitting_coefficient_α_eV_Å": 0, "conduction_spin_splitting_meV": 0, "conduction_spin_splitting_coefficient_α_eV_Å": 0}, "measured": ["Measured on Sr2Nb2O7 ((110) layered perovskite, Cmc21): band gap 4.1 eV.", "Measured on Sr2Nb2O7 (layered perovskite, Cmc21): band gap 4.0 eV.", "Measured on Sr2Nb2O7 (Cmc21): optical gap 3.87 eV (at an unstated temperature, by diffuse reflectance, on a powder)."], "ground_state": {"method": "r²SCAN", "program": "dft", "energy_above_hull_meV_per_atom": 75, "magnetic_order": "none"}, "notes_on_the_results": {"notes": ["Without the coupling, neither edge is a threefold level that lies clear of the other bands, so no split-off energy is given.", "The remaining notes are on the crystal's structure and ground state.", "The crystal lies 75 meV per atom above another structure of this formula, a measured one (COD 2106522) in space group Cmc2_1."]}, "run_times": {"this_property": ["r²SCAN+SOC single point with band energies (11 atoms, 48 k-points, with a search for the band edges over many further k-points): 22 s on 16 vCPUs (Intel Xeon)."]}}